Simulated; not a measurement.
{"formula": "CdInSbTe", "space_group": "R3m", "property": "point defect", "of": {"defect": "F on Te's site"}, "method": {"name": "HSE06 supercell at one k-point, with the atoms held where r²SCAN+rVV10 left them after a search in PBEsol, and corrected for its size", "program": "VASP 6.6.1, with our DFT code for the band gap and the permittivities, and pydefect 0.10.1 for the correction", "known_error": "Twenty donors' levels were 0.13 eV from measured ones on average, but the eight deeper than 0.1 eV were 0.3 off and the worst 1.2."}, "notes": ["Only the nearest neighbours are listed, so longer bonds may be left out.", "A shallow level's depth isn't the hybrid's own, since the model takes its mass and permittivity from the study in r²SCAN.", "The remaining notes are on the crystal's structure and ground state.", "The ground state's two gaps alone don't show whether spin–orbit coupling has inverted the bands.", "Without spin–orbit coupling, a narrow gap in r²SCAN+rVV10 of a compound of Sb, Te, Hg or Tl can be too wide as well as too narrow.", "With spin–orbit coupling a gap in r²SCAN+rVV10 is usually too narrow, unless the bands are inverted, so it needn't be nearer the real one than the gap without."], "caution": "Some of these results are doubtful; see the notes after them.", "structure": {"cell": {"a": 4.605, "c": 22.666}, "sites": [["Cd", "3a", 0, 0, 0], ["In", "3a", 0, 0, 0.4961], ["Sb", "3a", 0, 0, 0.123], ["Te", "3a", 0, 0, 0.6217]], "relaxed_in": "r²SCAN+rVV10", "starting_structure": "a calculated one, made by putting other elements into a structure from the Materials Project or the Crystallography Open Database and relaxing it with the learned potential PET-OMat"}, "values": {"host_band_gap_eV": 0.81, "stable_charges": [1, 0], "transition_levels": [{"charges": "+1/0", "above_valence_band_eV": 0.81, "below_conduction_band_eV": 0.0, "kind": "shallow donor"}]}, "ground_state": {"method": "r²SCAN+rVV10", "program": "our DFT code", "energy_above_hull_meV_per_atom": 17, "magnetic_order": "none"}, "notes_on_the_results": {"notes": ["Charges from +1 to −3 were calculated, in a supercell of 48 atoms whose images lie 12.2 Å apart. There, at one mean-value k-point, away from Γ, VASP relaxed 19 defect structures with PBEsol, and then, with r²SCAN+rVV10, the best at each charge that the defect held. A relaxation stops, often at its first step in the second functional, once it is predicted to gain under 4 meV more in the first or 8 meV in the second, and that gain is counted. One that runs out of steps may have up to 50 meV left. The size correction (after Kumagai and Oba) uses a static permittivity of 13.3 to 13.8 by axis. Across a direct gap of only 0.54 eV that permittivity may be too large, and so the correction too small.", "VASP then ran HSE06 on three of the defect's structures and on the perfect cell, with the atoms held. Those are the states that were stable in r²SCAN or might become so, and the hybrid hasn't tested any other charge. The valence-band top is the perfect cell's highest level, moved by r²SCAN's step from its k-point to the true top, and the gap of 0.8 eV is HSE06's by our DFT code. These values leave out spin–orbit coupling, which narrows the ground state's gap by 0.23 eV.", "As the Fermi level rises through the gap, the defect's charge goes from +1 to 0. (+1/0) is shallow: no deeper state of its electron was found, and a hydrogen-like model with a calculated band mass of 0.068 free-electron masses binds it by under 0.01 eV. No negative state was found to be stable in the gap (though the crossing (+1/−1) lies only 0.13 eV inside the conduction band).", "Counting from the valence-band top, the study from r²SCAN+rVV10's energies, in the same gap, has (+1/−1) at 0.63 eV.", "At a charge of +1, it has 1 In at 2.16 Å and 1 Cd at 2.28 Å, where Te had 3 Cd at 2.85 Å and 1 In at 2.85 Å (of which 2 Cd are now 3.89 to 4.08 Å away), and lies 0.9 Å off the site."]}, "run_times": {"this_property": ["Our DFT code, r²SCAN single point, 2 runs (4 atoms): 4 s (64 k-points) and 8 s (256 k-points) on 4 vCPUs (Intel Xeon 6975P-C).", "Our DFT code, r²SCAN single point with band energies, 3 runs (4 atoms, 196 k-points): from 5 s (bands at 3 k-points) to 24 s (bands at 98 k-points) on 4 vCPUs, summing to 34 s.", "Our DFT code, HSE06 single point (4 atoms, 108 k-points): 27 s on 16 vCPUs (AMD EPYC).", "Our DFT code, r²SCAN DFPT Γ-point phonons, permittivity and Born charges with their ground state (4 atoms, 256 k-points, further k-points of its own for the field's response): 2.1 min on 4 vCPUs (Intel Xeon 6975P-C).", "pydefect, finite-size charge corrections, 22 runs: 2 to 3 s each on 4 vCPUs (AMD EPYC), summing to 53 s.", "Its runs, timed or not, include those on the perfect crystal, and the semilocal search for the defect's structures."]}}